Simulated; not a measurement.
{"formula": "Ni2Sc2O7", "space_group": "Fd-3m", "property": "infrared spectrum", "method": {"name": "r²SCAN+U (U = 2.4 eV on Ni), from the harmonic vibrations at Γ and the Born charges", "program": "dft", "known_error": "In our tests of r²SCAN on 200 measured infrared and Raman lines of 41 crystals, half of the frequencies were within 1.6% and nine in ten within 7%, soft ones worst, but no intensity was compared with a measurement."}, "notes": ["By symmetry, the optical modes are A1g + Eg + 4T2g, seen in Raman spectra alone; 7T1u, seen in infrared spectra alone; and 3A2u + 3Eu + 2T1g + 4T2u, seen in neither.", "The lines are at their harmonic, transverse frequencies. Stability away from Γ wasn't calculated. Only some are described one by one, mostly the strongest. Intensities are areas, averaged over directions and for a mole of the formula as it's written. A relative one has the largest as 100, and is null where symmetry forbids the line. Only the main shares of the kinetic energy are given. A line with no motion named may still stretch bonds.", "The remaining notes are on the crystal's structure and ground state.", "In a compound of low-spin Fe, Co or Ni without moments, the gap in r²SCAN+U can be too wide as well as too narrow."], "values": {"infrared_active_lines": 7, "strongest_line_cm-1": 672, "its_intensity_km_per_mol": 3819, "total_intensity_km_per_mol": 8462, "highest_polar_longitudinal_frequency_cm-1": 725, "lines": [{"frequency_cm-1": 115, "symmetry": "T2u", "relative_intensity": null, "raman_active": false, "kinetic_energy": "Sc 99%"}, {"frequency_cm-1": 187, "symmetry": "T1u", "relative_intensity": 40, "raman_active": false, "kinetic_energy": "Sc 60%, Ni 28%"}, {"frequency_cm-1": 259, "symmetry": "T1u", "relative_intensity": 4, "raman_active": false, "kinetic_energy": "Sc 80%"}, {"frequency_cm-1": 381, "symmetry": "T1u", "relative_intensity": 2, "raman_active": false, "kinetic_energy": "O 65%, Ni 31%"}, {"frequency_cm-1": 475, "symmetry": "T1u", "relative_intensity": 68, "raman_active": false, "kinetic_energy": "O 73%, Sc 21%"}, {"frequency_cm-1": 591, "symmetry": "T1u", "relative_intensity": 6, "raman_active": false, "kinetic_energy": "O 75%, Ni 24%", "motion": "stretches Ni–O"}, {"frequency_cm-1": 672, "symmetry": "T1u", "relative_intensity": 100, "raman_active": false, "kinetic_energy": "O 78%, Ni 22%", "motion": "stretches Ni–O"}, {"frequency_cm-1": 733, "symmetry": "T2g", "relative_intensity": null, "raman_active": true, "kinetic_energy": "O 100%", "motion": "stretches Ni–O"}], "all_absorbing_lines_cm-1": [187, 259, 321, 381, 475, 591, 672], "their_relative_intensities": [40, 4, 1, 2, 68, 6, 100]}, "structure": {"origin_choice": 2, "cell": {"a": 9.452}, "sites": [["Ni", "16c", 0, 0, 0], ["Sc", "16d", 0.5, 0.5, 0.5], ["O", "8b", 0.375, 0.375, 0.375], ["O", "48f", 0.3351, 0.125, 0.125]], "relaxed_in": "r²SCAN+U (U = 2.4 eV on Ni)", "starting_structure": "a guess, made by putting other elements into another crystal's structure, and relaxing or resizing it with learned potentials"}, "ground_state": {"method": "r²SCAN+U", "program": "dft", "energy_above_hull_meV_per_atom": 43, "magnetic_order": "none"}, "notes_on_the_results": {"notes": ["The Born charges, as means over directions and each element's atoms, are 2.71 for Ni, 3.86 for Sc and −1.88 for O. A flat surface's strongest phonon polariton, at which the permittivity is −1, lies at 720 cm⁻¹."]}, "run_times": {"this_property": ["r²SCAN+U DFPT Γ-point phonons, permittivity and Born charges with their ground state (22 atoms, 5×5×5 k-mesh, 8×8×8 k-mesh for the field's response in a reduced basis): 12 min on 16 vCPUs (Intel Xeon)."]}}